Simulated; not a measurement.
{"formula": "C6H8N2O4", "space_group": "P2_1/c", "property": "orbital make-up of the electronic states", "method": {"name": "r²SCAN+rVV10, with Löwdin's projections of the states", "program": "our DFT code", "known_error": "In our tests on 61 crystals, our DFT code and VASP agreed within 0.05 eV on a centre and 1 point on a share nine times in ten, but another choice of orbitals often changes a share by 10 to 60% of itself, and typically moves a centre by 0.1 eV, or by 0.3 for an early metal's d and 0.7 for a metal's p."}, "notes": ["Our DFT code projects the states on free atoms' orbitals, made orthogonal by Löwdin's method, and our own script averages over energy, so counts and shares are approximate.", "A shell's centre is the mean energy of the middle 80% of its filled states, over all its element's atoms, and its marks are the means around their 10% and 90% points. Its count includes its share of the bonds, so a formally empty shell has one too.", "What a shell has below the lowest energy that is counted, as in the 2s bands of N, O and F, is left out, so its count can be short.", "Energies are from the valence-band top, and states are counted down to −12 eV. A shell may have gaps between its marks, so its centre is a mean and needn't be a level. Weight in a distant band can pull a mark far out, and the centre too.", "The shares of the highest filled and the lowest empty state are means over any states that are degenerate with them. Those within 0.3 eV can differ, since a flatter band nearby can outweigh that state.", "The rest of the states lies in shells that aren't named, such as most elements' outer s, or in no orbital, as between the atoms.", "The remaining notes are on the crystal's structure and ground state.", "In a crystal of molecules, the gap in r²SCAN+rVV10 was typically 35 to 45% narrower than by G₀W₀ in our tests."], "structure": {"cell": {"a": 5.256, "b": 5.929, "c": 12.321, "beta": 104.42}, "sites": [["C", "4e", 0.022, 0.018, 0.0588], ["C", "4e", 0.2049, 0.1624, 0.1166], ["C", "4e", 0.3896, 0.1932, 0.5759], ["H", "4e", 0.0933, 0.0748, 0.8946], ["H", "4e", 0.3582, 0.0163, 0.5939], ["H", "4e", 0.3643, 0.2137, 0.4861], ["H", "4e", 0.4078, 0.7333, 0.8805], ["O", "4e", 0.0736, 0.0762, 0.2795], ["O", "4e", 0.4079, 0.2041, 0.7918], ["N", "4e", 0.2288, 0.1775, 0.2372]], "relaxed_in": "r²SCAN+rVV10", "starting_structure": "a measured one from the Crystallography Open Database"}, "values": {"filled_shells": {"C 2p": {"electrons_per_atom": 2.8, "centre_eV": -4.41, "lower_mark_eV": -8.2, "upper_mark_eV": -1.1}, "H 1s": {"electrons_per_atom": 0.6, "centre_eV": -4.54, "lower_mark_eV": -7.6, "upper_mark_eV": -2.5}, "O 2p": {"electrons_per_atom": 4.4, "centre_eV": -3.13, "lower_mark_eV": -8.0, "upper_mark_eV": -0.9}, "N 2p": {"electrons_per_atom": 1.9, "centre_eV": -7.43, "lower_mark_eV": -8.5, "upper_mark_eV": -5.5}}, "shares_within_0.3_eV_of_the_valence_band_top_percent": {"C 2p": 71, "O 2p": 19, "H 1s": 8, "N 2p": 1, "the rest": 1}, "shares_within_0.3_eV_of_the_conduction_band_bottom_percent": {"O 2p": 41, "C 2p": 35, "N 2p": 19, "H 1s": 2, "the rest": 2}, "shares_of_the_highest_filled_state_percent": {"C 2p": 74, "O 2p": 15, "H 1s": 8, "N 2p": 1, "the rest": 1}, "shares_of_the_lowest_empty_state_percent": {"O 2p": 40, "C 2p": 36, "N 2p": 19, "H 1s": 3, "the rest": 2}}, "ground_state": {"method": "r²SCAN+rVV10", "program": "our DFT code", "energy_above_hull_meV_per_atom": 540, "magnetic_order": "none"}, "notes_on_the_results": {"notes": ["The remaining notes are on the crystal's structure and ground state.", "Its volume ends 8% smaller than in the measured structure from which it began. The calculation leaves out thermal and zero-point expansion.", "Another structure of this formula, a measured one (COD 7103920) in space group P2_1/c too, made of separate CH₂O₂ and C₄H₄N₂ groups, lies 298 meV per atom below the crystal."]}, "run_times": {"this_property": ["Our DFT code, r²SCAN+rVV10 single point with density of states (40 atoms, 75 k-points, 550-point k-mesh for the density of states): 70 s on 16 vCPUs (Intel Xeon)."]}}